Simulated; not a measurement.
{"formula": "Sr3Ce2ThBi6", "space_group": "C2/m", "property": "magnetic ground state among collinear orders", "method": {"name": "r²SCAN+rVV10", "program": "dft", "known_error": "On compounds of Ce, Yb and the actinides in our tests, it told rightly whether a magnet has a net moment or is an antiferromagnet in 29 of 41, and gave moments to 30 of 43 that have no magnetic order. Its competing phases and elements may have used any of our builds. Put on one zero, their energies agreed within 0.13 meV per atom in nine of ten, but about one magnetic run in fifty ended in another state."}, "notes": ["The moments are spins alone, and a site's is that within a sphere whose radius is about 0.4 of its atom's shortest bond.", "The values with spin–orbit coupling rest on a further run, with no atom moved and the spins started along c. All the others leave it out. A small change in Ce's spin doesn't show that the coupling matters little.", "r²SCAN leaves the 4f electron of trivalent Ce at the Fermi level, which can make an insulator a metal. A partly filled 4f shell has several states in r²SCAN, and a calculation can end in one that is up to 0.1 eV per atom above the lowest.", "The moment on Ce is the spin alone, without the orbital moment, which opposes the spin and is usually larger."], "caution": "Some of these results are doubtful; see the notes after them.", "structure": {"cell": {"a": 8.156, "b": 14.115, "c": 8.042, "beta": 109.69}, "sites": [["Sr", "2a", 0, 0, 0], ["Sr", "4g", 0, 0.3333, 0], ["Ce", "4h", 0, 0.1667, 0.5], ["Th", "2d", 0, 0.5, 0.5], ["Bi", "4i", 0.2415, 0, 0.7293], ["Bi", "8j", 0.2438, 0.3326, 0.7287]], "relaxed_in": "r²SCAN+rVV10", "starting_structure": "a calculated one from the Alexandria database"}, "values": {"magnetic_order": "antiferromagnetic", "kind_of_order_is_decided_in_this_method": true, "net_moment_μB_per_formula_unit": 0.0, "site_moments_μB": {"Ce": [0.71, -0.71]}, "with_spin_orbit": {"sizes_of_spin_moments_μB": {"Ce": 0.8}}, "without_it_on_the_same_k_points": {"sizes_of_spin_moments_μB": {"Ce": 0.71}}, "list_of_orders": [{"order": "the ground state's order (spins opposed in all of the Ce–Ce pairs at 4.66 Å and all at 8.12 Å)", "energy_meV_per_magnetic_atom": -18.5}, {"order": "spins opposed in all of the Ce–Ce pairs at 4.66 Å and none at 8.12 Å", "energy_meV_per_magnetic_atom": -17.6}, {"order": "spins opposed in 2/3 of the Ce–Ce pairs at 4.66 Å and none at 8.12 Å", "energy_meV_per_magnetic_atom": -12.5}, {"order": "spins opposed in 2/3 of the Ce–Ce pairs at 4.66 Å and all at 8.12 Å", "energy_meV_per_magnetic_atom": -12.3}, {"order": "no moments", "energy_meV_per_magnetic_atom": 0}]}, "ground_state": {"method": "r²SCAN+rVV10", "program": "dft", "energy_above_hull_meV_per_atom": 45}, "notes_on_the_results": {"notes": ["By their coarse meshes of k-points, the list's energies can be several meV off.", "Spins are opposed in all of the Ce–Ce pairs at 4.71 Å. The spins form alternating (010) layers, 2.4 to 4.7 Å apart. Only some starts reach its moments, and DFT often gives such a metal moments that the real one lacks, so this one's may not be real.", "This is the lowest state found from 12 collinear starts. The list's distances and energies, per Ce, are from rougher runs with fewer k-points, on the structure relaxed from parallel spins. With the two compared states relaxed and with the full k-points, this state lies 25 meV per Ce below the state without moments. The list leaves out further states, from −9.8 up.", "Spin–orbit coupling takes the ground state's density of states at the Fermi level from 0.27 to 0.38 per eV per atom."]}}